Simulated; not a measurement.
{"formula": "BaAg3Ga", "space_group": "Fmm2", "property": "relaxed structure and formation energy", "method": {"name": "r²SCAN", "program": "dft", "known_error": "On alloys and other crystals with few anions or none in our tests, it missed measured formation enthalpies by 0.05 eV per atom and volumes by 1.5% on average. Its competing phases and elements may have used one too. Put on one zero, their energies agreed within 0.13 meV per atom in nine of ten, but about one magnetic run in fifty ended in another state."}, "notes": ["The hull is built from a list of measured and predicted phases of these elements, in the same method. Most of those were relaxed by a learned potential and then loosely by DFT, which in a few left the potential's cell as it was.", "In our tests the cohesive energies of 22 transition metals missed by 0.4 eV per atom on average, and a compound carries its elements' errors in proportion.", "The states at the Fermi level are averaged over about 0.1 eV.", "A label such as Ag1 counts that element's sites, in the structure's order.", "The formation energy is relative to bcc Ba, fcc Ag and α-Ga.", "Our list of phases has no other structure of this formula, so none was compared."], "values": {"formation_energy_eV_per_atom": -0.243, "energy_above_hull_meV_per_atom": 30, "cohesive_energy_eV_per_atom": 2.94, "band_gap_eV": 0.0, "states_at_fermi_level_per_eV_per_atom": 0.45, "unenhanced_sommerfeld_coefficient_mJ_per_K2_per_mol_of_atoms": 1.05, "density_g_per_cm3": 7.31, "volume_Å3_per_atom": 24.1, "magnetic_order": "none", "dimensions_of_bonding": 3, "is_polar": true, "nearest_neighbours_Å": {"Ag–Ga": 2.62, "Ba–Ag": 3.45}, "neighbours": {"Ba": "12 Ag at 3.45 to 3.67 Å and 5 Ga (1 at 3.58, 2 at 3.74 and 2 at 3.77 Å)", "Ag1": "1 Ga at 2.62 Å, 4 Ag at 2.83 Å and 4 Ba (2 at 3.63 and 2 at 3.67 Å)", "Ag2": "2 Ga at 2.63 Å, 2 Ag at 2.83 Å and 4 Ba (2 at 3.45 and 2 at 3.57 Å) [4 more Ag at 3.44 to 3.48 Å]", "Ga": "5 Ag (1 at 2.62 and 4 at 2.63 Å) and 5 Ba (1 at 3.58, 2 at 3.74 and 2 at 3.77 Å)"}, "lowest_mixture_of_other_formulas": [{"formula": "BaAg5", "space_group": "P6/mmm", "share_of_atoms": 0.686, "formation_energy_eV_per_atom": -0.164, "structure_is_from": "the Materials Project"}, {"formula": "BaGa2", "space_group": "P6/mmm", "share_of_atoms": 0.171, "formation_energy_eV_per_atom": -0.577, "structure_is_from": "the Materials Project"}, {"formula": "BaAgGa3", "space_group": "Cmcm", "share_of_atoms": 0.143, "formation_energy_eV_per_atom": -0.433, "structure_is_by_analogy": true}], "energy_above_that_mixture_meV_per_atom": 30}, "structure": {"cell": {"a": 6.878, "b": 6.951, "c": 10.081}, "sites": [["Ba", "4a", 0, 0, 0], ["Ag", "4a", 0, 0, 0.3844], ["Ag", "8b", 0.25, 0.25, 0.2421], ["Ga", "4a", 0, 0, 0.6447]], "relaxed_in": "r²SCAN", "before_relaxation": {"source": "a calculated one from the Alexandria database", "space_group": "Fmm2", "cell": {"a": 6.809, "b": 7.173, "c": 10.191}, "sites": [["Ba", "4a", 0, 0, 0], ["Ag", "4a", 0, 0, 0.3855], ["Ag", "8b", 0.25, 0.25, 0.2429], ["Ga", "4a", 0, 0, 0.6448]]}}, "notes_on_the_results": {"notes": ["DFT reaches this structure both by itself and after a learned potential has taken the relaxation's first steps. No distortion of lower symmetry was looked for, except any that an order of spins or orbitals brings, so the crystal may be unstable against one.", "No lower state came from starting with parallel spins."]}, "run_times": {"relaxation_and_ground_state": ["The learned potential PET-MAD, first guess at the structure, which DFT may not use (5 atoms): 15 s on 4 vCPUs (AMD EPYC).", "r²SCAN single point, 5 runs (5 atoms): from 9 s (245 k-points, light settings) to 15 s (245 k-points, spin-polarised, light settings) on 4 vCPUs (AMD EPYC), summing to 66 s.", "r²SCAN relaxation, 3 runs (5 atoms): from 13 s (128 k-points, 4 steps) to 32 s (360 k-points, 5 steps) on 4 vCPUs (AMD EPYC), summing to 73 s.", "r²SCAN relaxation (5 atoms, 768 k-points, 6 steps): 17 s on 16 vCPUs (AMD EPYC).", "r²SCAN single point with band energies (5 atoms, 400 k-points, bands at 343 k-points): 19 s on 16 vCPUs (AMD EPYC).", "Together these used 20 vCPU-minutes."]}}